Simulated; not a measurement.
{"formula": "Ca6Sb3P", "space_group": "P2_1/c", "property": "surface energy and band edges", "of": {"face": "(0 1 0)", "termination": "Ca, with Ca at 0.18 Å and CaSb at 1.07 Å beneath it as cut"}, "method": {"name": "r²SCAN+rVV10 on a slab, with HSE06 for the band edges that are marked so", "program": "dft", "known_error": "In our tests on ten faces, ionisation energies were on average 0.4 eV off in HSE06 and 0.8 in r²SCAN, and up to 1.1 and 1.7 too low (MgO), and seven faces' affinities 0.3 and 0.4 eV off on average, and up to 0.9 and 1.2; the surface energy is untested."}, "notes": ["The cut breaks 9.9 Ca–Sb (3.04 to 3.53 Å) and 2.5 Ca–P (2.86 Å) bonds per nm², for the two new faces together.", "The slab is bare and stoichiometric. A learned potential (PET-OMat) chose its cut and starting positions, from which r²SCAN+rVV10 relaxed it, with its middle held. A reconstruction may have been missed.", "The values leave out spin–orbit coupling.", "The remaining notes are on the crystal's structure and ground state.", "The gap in r²SCAN+rVV10 is typically 20 to 30% too narrow, by our tests."], "caution": "Some of these results are doubtful; see the notes after them.", "values": {"surface_energy_J_per_m2": 0.67, "ionisation_energy_eV": 3.07, "electron_affinity_eV": 1.8, "ionisation_energy_hse06_eV": 3.16, "electron_affinity_hse06_eV": 1.65, "gap_at_face_eV": 1.27, "tensile_surface_stress_averaged_over_directions_N_per_m": -0.2, "outer_atoms_move_out_from_slab_middle_A": {"Ca": -0.59}}, "structure": {"cell": {"a": 7.567, "b": 8.06, "c": 13.065, "beta": 124.88}, "sites": [["Ca", "4e", 0.1358, 0.1812, 0.4381], ["Ca", "4e", 0.2479, 0.7037, 0.4268], ["Ca", "4e", 0.3985, 0.0689, 0.2601], ["Sb", "2a", 0, 0, 0], ["Sb", "4e", 0.2233, 0.0739, 0.7468], ["P", "2d", 0.5, 0, 0.5]], "relaxed_in": "r²SCAN+rVV10", "starting_structure": "a calculated one from the Alexandria database", "slab": {"atoms": 60, "thickness_A": 24.2, "surface_cell": {"a": 7.57, "b": 10.72, "gamma": 90.5}}}, "ground_state": {"method": "r²SCAN+rVV10", "program": "dft", "energy_above_hull_meV_per_atom": 63, "magnetic_order": "none"}, "notes_on_the_results": {"notes": ["Relaxing moves Ca atoms by up to 1.0 Å, so the values are of a face that has rearranged, and may no longer end as it was cut."]}, "run_times": {"this_property": ["The learned potential PET-OMat, first guess at the structure, which DFT may not use (20 atoms): 9 s on 4 vCPUs (Intel Xeon).", "The learned potential PET-OMat, screening and relaxations of candidate slabs, 3 runs (at most 128 atoms): from 59 s (1 face) to 11 min (13 faces) on 16 vCPUs (AMD EPYC), summing to 13 min.", "r²SCAN+rVV10 relaxation in a fixed cell, 6 runs (cell with vacuum): from 20 s (40 atoms, 4 k-points, 5 steps) to 2.8 min (80 atoms, 6 k-points, 10 steps) on 16 vCPUs, summing to 8.7 min.", "r²SCAN+rVV10 single point, 15 runs: from 8 s (20 atoms, 3×3×3 k-mesh) to 2.2 min (80 atoms, 8 k-points, cell with vacuum) on 16 vCPUs, summing to 11 min.", "r²SCAN+rVV10 single point, 2 runs (20 atoms): 36 s (18 k-points) and 46 s (24 k-points) on 4 vCPUs (Intel Xeon).", "r²SCAN+rVV10 single point with band energies, 4 runs: from 5 s (20 atoms, 24 k-points, bands at 1 k-point) to 7.4 min (80 atoms, 8 k-points, bands at 17 k-points, cell with vacuum) on 16 vCPUs, summing to 15 min.", "r²SCAN+rVV10 single point with band energies (20 atoms, 12 k-points, bands at 1 k-point): 34 s on 4 vCPUs (Intel Xeon).", "HSE06 single point with band energies (20 atoms, 24 k-points, bands at 3 k-points): 53 s on 32 vCPUs (Intel Xeon).", "HSE06 single point, 2 runs (40 atoms, 4 k-points, cell with vacuum): 55 s to 2.4 min each on 16 vCPUs.", "Together these used 14 vCPU-hours.", "These runs were for 4 cuts of its faces together."]}}